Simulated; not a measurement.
{"formula": "C16H20AuN4NaO4S6", "space_group": "P-1", "property": "Mössbauer parameters", "of": {"nucleus": "197Au"}, "method": {"name": "r²SCAN+rVV10", "program": "dft", "known_error": "Those of linear gold(I) were 11 to 38% too small, and those of square-planar gold(III) up to 1.9 mm/s off, most of all where the measured one is near zero."}, "notes": ["Spin–orbit coupling is left out, which can move the gradients at and beside Au. In our tests it moved some heavy elements' by next to nothing, and Bi's in Bi₂Se₃ by over half.", "The line was fitted to shifts from −1.47 to +2.45 mm/s, so one outside that range may be further off.", "The remaining notes are on the crystal's structure and ground state.", "In our tests on compounds of Rh, Ir, Pd, Pt or Au with oxygen or a halogen, the gap in r²SCAN+rVV10 was typically 30 to 50% narrower than HSE06's, which may itself be too wide."], "structure": {"cell": {"a": 7.26, "b": 9.083, "c": 9.941, "alpha": 64.23, "beta": 77.7, "gamma": 87.15}, "sites": [["Na", "1a", 0, 0, 0], ["Au", "1b", 0, 0, 0.5], ["C", "2i", 0.0169, 0.5554, 0.3088], ["C", "2i", 0.053, 0.3911, 0.3673], ["C", "2i", 0.163, 0.669, 0.2762], ["C", "2i", 0.2003, 0.3524, -0.0014], ["C", "2i", 0.2348, 0.3365, 0.3989], ["C", "2i", 0.3249, 0.7914, 0.8897], ["C", "2i", 0.3456, 0.6144, 0.3064], ["C", "2i", 0.3794, 0.4466, 0.3698], ["O", "2i", 0.1993, 0.2135, 0.9678], ["O", "2i", 0.2647, 0.9548, 0.845], ["N", "2i", 0.1554, 0.833, 0.213], ["N", "2i", 0.4709, 0.7389, 0.2652], ["H", "2i", 0.1214, 0.4028, 0.711], ["H", "2i", 0.1075, 0.3217, 0.1099], ["H", "2i", 0.1486, 0.4597, 0.9122], ["H", "2i", 0.2043, 0.7041, 0.931], ["H", "2i", 0.2613, 1.0039, 0.7369], ["H", "2i", 0.3011, 0.2299, 0.8798], ["H", "2i", 0.342, 0.3837, 0.0032], ["H", "2i", 0.3989, 0.7636, 0.982], ["H", "2i", 0.4221, 0.779, 0.7952], ["H", "2i", 0.5157, 0.4045, 0.3954], ["S", "2i", 0.1299, 0.7467, 0.5996], ["S", "2i", 0.2829, 0.1283, 0.4722], ["S", "2i", 0.3613, 0.9072, 0.1967]], "relaxed_in": "r²SCAN+rVV10", "starting_structure": "a measured one from the Crystallography Open Database"}, "values": {"sites": {"Au": {"isomer_shift_mm_per_s": null, "quadrupole_splitting_mm_per_s": 2.11, "Vzz_1e21_V_per_m2": 18.5, "asymmetry": 0.68, "Vzz_axis": "at 90° to its shortest bond (to S)"}}}, "ground_state": {"method": "r²SCAN+rVV10", "program": "dft", "energy_above_hull_meV_per_atom": 215, "magnetic_order": "none"}, "notes_on_the_results": {"notes": ["The parameters are for atoms at rest. Velocities are for the γ ray of 77.3 keV. The splitting has the sign of eQVzz, for the ground level's tabulated quadrupole moment Q of +547 mb (Stone, IAEA, INDC(NDS)-0833, 2021).", "At Au the isomer shift comes out as +2.97 mm/s.", "By Löwdin's projections in the DFT code, Au's d orbitals hold 9.33 electrons, and dxy + dx²−y² − (dxz + dyz)/2 − dz² is −0.50, with z along the axis of Vzz. These counts move charge from anions to cations, so they compare only between sites with like neighbours, and to about 0.03 electron. A positive imbalance makes Vzz more positive, but uneven p orbitals, which aren't counted, often outweigh it.", "The isomer shift is against a source in Pt, from the density at the nucleus by a straight line that is fitted to the measured shifts of 12 sites. It misses those by nearly a fifth of their range, so the shift isn't given as a value."]}, "run_times": {"this_property": ["r²SCAN+rVV10 single point with electric field gradients (52 atoms, 80 k-points): 51 s on 4 vCPUs (Intel Xeon).", "r²SCAN+rVV10 single point (52 atoms, 80 k-points): 42 s on 16 vCPUs (AMD EPYC).", "Together these used 15 vCPU-minutes."]}}